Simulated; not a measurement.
{"formula": "Li2AgTcCl8", "space_group": "C2/m", "property": "band gap", "method": {"name": "HSE06, without phonons or spin–orbit coupling", "program": "dft", "known_error": "In our one test on a magnet of a 4d or 5d metal HSE06's gap was about 2 eV wider than the measured one, and in 44 magnetic insulators of 3d metals it missed by 0.7 eV on average."}, "notes": ["Whether the gap is direct is judged in the zone of the magnetic cell, which is twice as large as the crystal's primitive cell and folds its bands.", "The remaining notes are on the crystal's structure and ground state.", "r²SCAN can choose the wrong magnetic order, or give one to a crystal that really has none."], "values": {"band_gap_eV": 1.36, "gap_type": "indirect, but nearly direct", "least_direct_gap_eV": 1.37}, "structure": {"cell": {"a": 9.332, "b": 7.897, "c": 7.707, "beta": 95.07}, "sites": [["Li", "4i", 0.4577, 0, 0.7514], ["Ag", "2a", 0, 0, 0], ["Tc", "2c", 0, 0, 0.5], ["Cl", "4g", 0, 0.3047, 0], ["Cl", "4h", 0, 0.2999, 0.5], ["Cl", "4i", 0.1654, 0, 0.288], ["Cl", "4i", 0.1893, 0, 0.7233]], "relaxed_in": "r²SCAN", "starting_structure": "a calculated one from the Alexandria database"}, "ground_state": {"method": "r²SCAN", "program": "dft", "energy_above_hull_meV_per_atom": 41, "band_gap_eV": 0.45, "magnetic_order": "antiferromagnetic"}, "run_times": {"this_property": ["HSE06 single point with band energies (24 atoms, 18 k-points, bands at 8 k-points, spin-polarised): 61 s on 32 vCPUs (Intel Xeon)."]}}